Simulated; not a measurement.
{"formula": "Cs2LiScCl6", "space_group": "R-3m", "property": "point defect", "of": {"defect": "Sc vacancy", "site": ["Sc", "3b", 0, 0, 0.5]}, "method": {"name": "r²SCAN+rVV10 supercell at one k-point, searched from several starting structures in PBEsol, corrected for its size, and set against HSE06's band edges", "program": "VASP 6.6.1, with our DFT code for the band edges and the permittivity, and pydefect 0.10.1 for the correction"}, "notes": ["Charges from +3 to −3 were calculated, in a supercell of 60 atoms whose images lie 12.5 Å apart. There, at one mean-value k-point, away from Γ, VASP relaxed 40 defect structures with PBEsol, and then, with r²SCAN+rVV10, the best at each charge that the defect held. A relaxation stops, often at its first step in the second functional, once it is predicted to gain under 4 meV more in the first or 8 meV in the second, and that gain is counted. One that runs out of steps may have up to 50 meV left. The size correction (after Kumagai and Oba) uses a static permittivity of 7.4 to 8.5 by axis. Of two sites it is on the one that is lowest at a charge of −3, by 0.37 eV in PBEsol. Its other charges were started only there, and on another site its levels may differ.", "The remaining notes are on the crystal's structure and ground state.", "The gap of a halide in r²SCAN+rVV10 is typically 25 to 35% too narrow, by our tests."], "caution": "Some of these results are doubtful; see the notes after them.", "values": {"stable_charges": null, "transition_levels": null, "formation_energy_with_fermi_level_at_valence_band_top_eV": null, "formation_energy_with_fermi_level_in_mid_gap_eV": null}, "structure": {"cell": {"a": 7.224, "c": 35.647}, "sites": [["Cs", "6c", 0, 0, 0.1261], ["Cs", "6c", 0, 0, 0.2893], ["Li", "6c", 0, 0, 0.4109], ["Sc", "3a", 0, 0, 0], ["Sc", "3b", 0, 0, 0.5], ["Cl", "18h", 0.1588, 0.8412, 0.4583], ["Cl", "18h", 0.1627, 0.8373, 0.0401]], "relaxed_in": "r²SCAN+rVV10", "starting_structure": "a measured one from the Crystallography Open Database"}, "ground_state": {"method": "r²SCAN+rVV10", "program": "our DFT code", "energy_above_hull_meV_per_atom": 0, "magnetic_order": "none"}, "notes_on_the_results": {"notes": ["The band edges are HSE06's, by our DFT code, 5.4 eV apart. Aligned by the mean electrostatic potential, HSE06's valence-band top lies 0.57 eV below r²SCAN+rVV10's, and its conduction-band bottom 0.54 eV above r²SCAN+rVV10's, whose gap is 4.31 eV with the supercell's settings. Unless it is said below, a deep level stays put while those edges move, so its depth changes by that edge's shift.", "The defect's levels aren't settled, since at a charge of −1 a run didn't finish or didn't settle.", "The study goes on without counting those runs of the defect, so none of the numbers below is settled. As the Fermi level rises through the gap, the defect's charge goes from +2 to +1, then 0, then −1, then −3. (+2/+1) lies 0.27 eV above the valence-band top and 5.14 eV below the conduction-band bottom. (+1/0) lies 1.74 eV above the valence-band top and 3.67 eV below the conduction-band bottom. (0/−1) lies 1.79 eV above the valence-band top and 3.63 eV below the conduction-band bottom. (−1/−3) lies 2.14 eV above the valence-band top and 3.27 eV below the conduction-band bottom. It takes more than one electron at once, but there the charge −2 lies 0.04 eV higher, so near that a negative U isn't shown.", "At a charge of −3, one Li atom nearby moves 1.3 Å towards the site, and then has 3 Cl at 2.27 Å, while one other Li atom moves 1.3 Å towards the site. At a charge of −1, one Cl atom nearby moves 1.8 Å towards the site, and then has 2 Cl at 2.28 to 2.31 Å and 1 Li at 2.72 Å. At a charge of 0, with one unpaired electron and 97% of the atoms' spin on three Cl, one Cl atom nearby moves 2.0 Å, into the empty site, and then has 3 Cl at 2.26 to 2.75 Å. At a charge of +1, one Cl atom nearby moves 3.0 Å, into the empty site, and then has 2 Cl at 2.16 to 2.43 Å and 1 Li at 2.36 Å, while one other Cl atom moves 2.9 Å, and 6 atoms have between them formed 4 Cl–Cl bonds of 2.16 to 2.43 Å. At a charge of +2, with one unpaired electron and 91% of the atoms' spin on six Cl, one Cl atom nearby moves 2.9 Å, into the empty site, and then has 2 Cl at 2.19 to 2.29 Å and 1 Li at 2.56 Å, while one other Cl atom moves 2.9 Å, and 6 atoms have between them formed 4 Cl–Cl bonds of 2.19 to 2.30 Å.", "Formation energy, not settled: 2.23 eV with the Fermi level in mid-gap (2.26 eV at the valence-band top and −5.89 eV at the conduction-band bottom), under the conditions of growth that favour the defect most, with a chemical potential, counted from the element at 0 K, of −7.46 eV for Sc, in equilibrium with Cl₂ gas at 1000 K and 1 bar, solid CsCl from the Materials Project and solid Cs₃Li₂Cl₅ from the Materials Project. Under the conditions that favour it least, it costs 7.46 eV more. Where the energy is below zero, the defect would form until it had moved the Fermi level.", "At a charge of −1 the defect can capture an electron from the conduction-band bottom, which frees 3.23 eV. Its luminescence isn't settled, since its levels aren't, so these numbers are only for information. The atoms then rearrange, by 15.3 amu^½ Å in mass-weighted distance, and give 2.94 eV to phonons, so the emission peaks at 0.29 eV. Of that relaxation, 0.27 eV is the correction for the cell's size, mostly for the ions' polarisation beyond it. The motion and its forces are only those within the cell. An atom moves by 1.5 Å or more, so that distance is too long if a like site lies nearer. By the forces that set off that motion, the phonons' mean energy is 25 meV, and so the Huang–Rhys factor is 119. That makes the band 0.63 eV wide at half its height in the cold, and 0.95 eV at 300 K. The two states' parabolas cross 0.01 eV up, which is the classical barrier to capture without light. Any error in HSE06's gap passes into these energies. This capture is at the level (−1/−2), 2.18 eV above the valence-band top and 3.23 eV below the conduction-band bottom. That isn't among the levels above, since the state at a charge of −2 misses being stable by 0.04 eV where it comes nearest. In that state, with one unpaired electron and 97% of the atoms' spin on two Cl, one Li atom nearby moves 1.5 Å towards the site, and then has 3 Cl at 2.26 Å.", "At a charge of −1 at least one starting structure didn't settle, or rearranged the whole cell, and is left out. At a charge of −1 or above, the vacancy's holes can bond the anions around it in many ways. So further starting structures brought those anions together, or moved one towards the empty site. The most promising new structures, if any, were also relaxed in r²SCAN+rVV10, and count where it finds them clearly lower. A still lower one isn't ruled out. That near the valence-band top, and at so high a charge, (+2/+1) may not lie in the gap at all, given the error of the correction for the cell's size.", "At a charge of 0, +1 and +2 it has in effect become Cl on Sc's site beside a vacancy of Cl. No barrier to that change was calculated, so a plain vacancy may persist, with other levels. Only the nearest neighbours are listed, so longer bonds may be left out."], "on_the_method": {"known_error": "This sort of defect wasn't checked systematically, but donors' levels deeper than 0.1 eV were 0.4 eV from measured ones on average, and anion vacancies' 0.6 eV; formation energies were 0.5 eV off for Schottky and Frenkel pairs, nearly all in halides, and a like calculation of neutral oxygen vacancies was 0.8 eV off."}}, "run_times": {"this_property": ["Our DFT code, r²SCAN single point, 2 runs (20 atoms): 8 s (25 k-points) and 22 s (108 k-points) on 4 vCPUs (AMD EPYC).", "Our DFT code, r²SCAN single point with band energies (20 atoms, 25 k-points, bands at 26 k-points): 11 s on 16 vCPUs (AMD EPYC).", "Our DFT code, r²SCAN single point with band energies (20 atoms, 25 k-points, bands at 3 k-points): 10 s on 4 vCPUs (AMD EPYC).", "Our DFT code, HSE06 single point (20 atoms, 16 k-points): 31 s on 16 vCPUs (AMD EPYC).", "Our DFT code, r²SCAN single point with band energies (20 atoms, 32 k-points, bands at 4 k-points): 24 s on 4 vCPUs (Intel Xeon).", "Our DFT code, r²SCAN DFPT Γ-point phonons, permittivity and Born charges with their ground state (20 atoms, 25 k-points, further k-points of its own for the field's response): 31 s on 16 vCPUs (AMD EPYC).", "pydefect, finite-size charge corrections, 45 runs: 2 to 4 s each on 4 vCPUs (AMD EPYC), summing to 1.9 min.", "Its runs, timed or not, include those on the perfect crystal, and any on an element, but not those behind its hull of competing phases."]}}